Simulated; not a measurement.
{"formula": "Ba2NdSbO6", "space_group": "R-3", "property": "large polarons", "method": {"name": "r²SCAN, by Fröhlich's model and Feynman's solution of it, from the band masses, the Born charges and the vibrations at Γ", "program": "our DFT code", "known_error": "In our tests on six simple semiconductors and halides, the electrons' coupling lay within 20% of the value that follows from measurements in five (listed by Devreese, arXiv:cond-mat/0004497) and was half of it in CuCl (whose measured phonon we took from memory), and holes, edges of d or f bands and compounds of Pb, Bi or Po weren't tested; none of those tests used our PAW files with 4f in the core."}, "notes": ["Spin–orbit coupling is left out. Where an edge is made of the levels of Sb, other than s levels, it can change that carrier's mass severalfold, and the other values change with the mass.", "With 4f held in the core, the band edges are those of the other electrons, and the real crystal may have a 4f level between them.", "Masses are in electron masses, at the polar phonons' energy from each band edge, and α is the Fröhlich coupling. The model leaves out short-range forces, which can trap a carrier whatever its α.", "Here k is in the reciprocal vectors of the cell that is given.", "The remaining notes are on the crystal's structure and ground state.", "Nd is calculated as trivalent, with its 4f electrons held in the core, so their moment and levels are left out. Its PAW file is pslibrary's, regenerated with an added f projector that was set by agreement with VASP.", "The gap in r²SCAN is usually too narrow, but the 4f levels that are left out, above all Pr's and Tb's, can really lie inside a wide gap, and make the real one narrower still.", "The ground state's values with spin–orbit coupling are our DFT code's without it, plus the changes that VASP finds in r²SCAN, since our DFT code can't add it with our PAW files that hold 4f electrons in the core."], "caution": "Some of these results are doubtful; see the notes after them.", "values": {"electron_frohlich_coupling": null, "electron_polaron_binding_meV": null, "electron_polaron_mass_m_e": null, "hole_frohlich_coupling": 6.91, "hole_polaron_binding_meV": null, "hole_polaron_mass_m_e": null, "mean_longitudinal_polar_phonon_meV": 53}, "structure": {"cell": {"a": 6.087, "c": 14.798}, "sites": [["Ba", "6c", 0, 0, 0.251], ["Nd", "3a", 0, 0, 0], ["Sb", "3b", 0, 0, 0.5], ["O", "18f", 0.0273, 0.4727, 0.2443]], "relaxed_in": "r²SCAN", "starting_structure": "a calculated one from the Materials Project"}, "ground_state": {"method": "r²SCAN", "program": "our DFT code", "energy_above_hull_meV_per_atom": 0, "magnetic_order_without_4f_moments": "none"}, "notes_on_the_results": {"notes": ["ε∞ is 4.02 and ε₀ is 22.2, and 1/ε∞ − 1/ε₀, as a mean over directions, is 0.204. The longitudinal polar modes that screen most lie between 29 and 86 meV.", "Electrons, at Γ: the conductivity mass is 0.42, and α uses ⟨√m⟩² = 0.42. Summed over the polar modes, α is 2.18, and with a mean phonon of 53 meV the length √(ħ/2mω) is 13.0 Å. The polaron is bound by 120 meV, and its mass is 0.64. None of these numbers for the electrons counts as a value, since in r²SCAN another valley at the zone-boundary point k = (0, 0.5, 1), or a flat stretch of the band, lies within 0.05 eV of their edge, and the model leaves that out.", "Holes, at the zone-boundary point k = (0, 0.5, 1): the conductivity mass is 3.7, and α uses ⟨√m⟩² = 4.2. Summed over the polar modes, α is 6.91, and with a mean phonon of 53 meV the length √(ħ/2mω) is 4.1 Å. The polaron is bound by 426 meV, and its mass is 120. With the band's anisotropy, the coupling is taken to add to the polaron's mass as α = 8.09 would in a round band. By direction and band, the masses run from about 2.5 to 16 or more, so one mass stands for them only roughly. The polaron's binding and mass count as no value, since so strongly coupled a carrier may well trap itself and hop, which a large polaron's model doesn't describe.", "The lowest vibration at Γ, at 28 cm⁻¹, is too near zero to tell whether the crystal would distort."]}, "run_times": {"this_property": ["Our DFT code, r²SCAN DFPT Γ-point phonons, permittivity and Born charges with their ground state (10 atoms, 4×4×4 k-mesh, 4×4×4 k-mesh for the field's response in a reduced basis, 8×8×8 k-mesh for the sum of the electric susceptibility): 2.8 min on 16 vCPUs (AMD EPYC).", "Our DFT code, r²SCAN single point with band energies, 3 runs (10 atoms, 4×4×4 k-mesh): from 8 s (bands at 22 k-points) to 13 s (bands at 77 k-points) on 4 vCPUs (AMD EPYC), summing to 31 s.", "Our DFT code, r²SCAN single point with band energies (10 atoms, 4×4×4 k-mesh, bands at 189 k-points): 7 s on 16 vCPUs (AMD EPYC).", "Together these used 48 vCPU-minutes."]}}